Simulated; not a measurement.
{"formula": "MgCoGa5", "space_group": "P4/mmm", "property": "electric field gradients and quadrupole couplings", "method": {"name": "r²SCAN", "program": "dft", "known_error": "In our tests on 74 crystals, 83 quadrupole couplings of various elements lay typically 10% from the measured ones, and within 25% four times in five, though small ones can be far off."}, "notes": ["The gradients are for atoms at rest. Vzz is the tensor's principal value of largest size. A coupling is the size of eQVzz/h, for the isotope's tabulated quadrupole moment Q (Stone, IAEA, INDC(NDS)-0833, 2021). A site's number counts its element's sites in the structure's order.", "The remaining notes are on the crystal's structure and ground state.", "r²SCAN puts the magnetic metals Cr, Fe and Co too low in energy beside many of their compounds, so one that has been made can seem unstable, most of all where that element is among its competing phases."], "caution": "Some of these results are doubtful; see the notes after them.", "values": {"sites": {"Mg": {"Vzz_1e21_V_per_m2": 0.28, "asymmetry": 0.0, "isotope": "25Mg", "quadrupole_coupling_size_MHz": 1.35, "highest_NQR_line_MHz": 0.404}, "Co": {"Vzz_1e21_V_per_m2": 0.33, "asymmetry": 0.0, "isotope": "59Co", "quadrupole_coupling_size_MHz": 3.32, "highest_NQR_line_MHz": 0.712}, "Ga1": {"Vzz_1e21_V_per_m2": 0.68, "asymmetry": 0.0, "Vzz_axis": "along c", "isotope": "69Ga", "quadrupole_coupling_size_MHz": 2.83, "highest_NQR_line_MHz": 1.41}, "Ga2": {"Vzz_1e21_V_per_m2": 9.8, "asymmetry": 0.88, "Vzz_axis": "at right angles to c", "isotope": "69Ga", "quadrupole_coupling_size_MHz": 40.5, "highest_NQR_line_MHz": 22.7}}}, "structure": {"cell": {"a": 4.125, "c": 6.572}, "sites": [["Mg", "1a", 0, 0, 0], ["Co", "1b", 0, 0, 0.5], ["Ga", "1c", 0.5, 0.5, 0], ["Ga", "4i", 0, 0.5, 0.3027]], "relaxed_in": "r²SCAN", "starting_structure": "a calculated one from the Alexandria database"}, "ground_state": {"method": "r²SCAN", "program": "dft", "energy_above_hull_meV_per_atom": 68, "magnetic_order": "none"}, "notes_on_the_results": {"notes": ["At Ga1, a coarser mesh of k-points changes the gradient by 7%.", "By Löwdin's projections, Ga1's p orbital along the axis of Vzz holds 0.73 electrons, and the two across it 0.84 each on average; Ga2's p orbital along the axis of Vzz holds 0.57 electrons, and the two across it 0.81 each on average. These counts move charge from anions to cations, so they compare only between sites with like neighbours, and to about 0.03 electron. In our tests such counts followed large changes of a gradient, but not always those of about 10%.", "At Mg and Co, a coarser mesh of k-points may change the gradient by up to a quarter, or by 0.04 × 10²¹ V/m² where it is small.", "Where the asymmetry is near 1, Vzz's sign and axis say little."]}, "run_times": {"this_property": ["r²SCAN single point with electric field gradients (7 atoms, 3,528 k-points): 12 s on 16 vCPUs (AMD EPYC).", "r²SCAN single point with electric field gradients (7 atoms, 1,690 k-points): 26 s on 4 vCPUs (AMD EPYC).", "r²SCAN single point (7 atoms, 784 k-points): 22 s on 4 vCPUs (AMD EPYC).", "Together these used 6.4 vCPU-minutes."]}}